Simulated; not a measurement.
{"formula": "ZnScGaO4", "space_group": "R3m", "property": "band gap under pressure", "method": {"name": "r²SCAN, from cells of slightly less and more volume with the shape and atoms relaxed, at 0 K", "program": "dft", "known_error": "In our tests of r²SCAN on nine mostly stiff crystals without moments, the gap's dE/d ln V was on average 1.0 eV from the measured one and its dE/dP 7 meV per GPa, though a soft crystal's error per GPa can be many times that."}, "notes": ["The remaining notes are on the crystal's structure and ground state.", "The gap in r²SCAN is typically 20 to 30% too narrow, by our tests."], "structure": {"cell": {"a": 3.271, "c": 25.517}, "sites": [["Zn", "3a", 0, 0, 0], ["Sc", "3a", 0, 0, 0.2169], ["Ga", "3a", 0, 0, 0.4347], ["O", "3a", 0, 0, 0.102], ["O", "3a", 0, 0, 0.3575], ["O", "3a", 0, 0, 0.5113], ["O", "3a", 0, 0, 0.9234]], "relaxed_in": "r²SCAN", "starting_structure": "a calculated one, made by putting other elements into a structure from the Materials Project or the Crystallography Open Database and relaxing it with the learned potential PET-OMat"}, "values": {"gap_slope_with_pressure_meV_per_GPa": 22.9, "gap_slope_with_log_volume_eV": -4.25, "least_direct_gap_slope_with_log_volume_eV": -4.29, "hydrostatic_bulk_modulus_GPa": 186}, "ground_state": {"method": "r²SCAN", "program": "dft", "energy_above_hull_meV_per_atom": 36, "band_gap_eV": 2.94, "magnetic_order": "none"}, "notes_on_the_results": {"notes": ["With 2% less and more volume (steps of 0.02 in ln V), and the shape and atoms relaxed, the pressure changes by +3.87 and −3.55 GPa, which is a bulk modulus of 186 GPa. Each 1% of volume changes a by 0.32% and c by 0.35%.", "The r²SCAN gap changes by +84 meV when squeezed and by −85 meV when stretched, so dE/d ln V is −4.25 eV and dE/dP is 22.9 meV per GPa.", "The least direct gap changes by +85 meV when squeezed and by −86 meV when stretched, so its dE/d ln V is −4.29 eV and its dE/dP is 23.1 meV per GPa."]}, "run_times": {"this_property": ["r²SCAN relaxation in a fixed cell, 5 runs (7 atoms, 578 k-points): from 13 s (2 steps) to 25 s (5 steps) on 4 vCPUs (AMD EPYC), summing to 92 s.", "r²SCAN single point with band energies, 3 runs (7 atoms, 121 k-points, bands at 56 k-points): 6 to 7 s each on 4 vCPUs (AMD EPYC), summing to 19 s.", "Together these used 7.4 vCPU-minutes."]}}